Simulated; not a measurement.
{"formula": "MgP4", "space_group": "P2_1/c", "property": "point defect", "of": {"defect": "Si on P's site", "site": ["P", "4e", 0.3975, 0.6086, 0.0994]}, "method": {"name": "DD-RSH-CAM supercell at one k-point, with the atoms held where r²SCAN left them after a search in PBEsol, and corrected for its size", "program": "VASP 6.6.1, with our DFT code for the band gap and the permittivities, and pydefect 0.10.1 for the correction", "known_error": "Four deep acceptors' levels were 0.4 to 1.2 eV deeper than measured."}, "caution": "Some of these results are doubtful; see the notes after them.", "values": {"stable_charges": null, "transition_levels": null}, "structure": {"cell": {"a": 5.176, "b": 5.104, "c": 7.56, "beta": 98.76}, "sites": [["Mg", "2a", 0, 0, 0], ["P", "4e", 0.2536, 0.206, 0.7536], ["P", "4e", 0.3975, 0.6086, 0.0994]], "relaxed_in": "r²SCAN", "starting_structure": "a measured one from the Crystallography Open Database"}, "ground_state": {"method": "r²SCAN", "program": "our DFT code", "energy_above_hull_meV_per_atom": 0, "magnetic_order": "none"}, "notes_on_the_results": {"notes": ["Charges from +1 to −1 were calculated, in a supercell of 50 atoms whose images lie 9.8 Å apart. There, at one mean-value k-point, away from Γ, VASP relaxed ten defect structures with PBEsol, and then, with r²SCAN, the best at each charge that the defect held. A relaxation stops, often at its first step in the second functional, once it is predicted to gain under 4 meV more in the first or 8 meV in the second, and that gain is counted. One that runs out of steps may have up to 50 meV left. The size correction (after Kumagai and Oba) uses a static permittivity of 10.6 to 13.1 by axis. Of two sites it is on the one that is lowest at a charge of −1, by 0.82 eV in PBEsol. Its other charges were started only there, and on another site its levels may differ.", "VASP then ran DD-RSH-CAM on three of the defect's structures and on the perfect cell, with the atoms held. Those are the states that were stable in r²SCAN or might become so, and the hybrid hasn't tested any other charge. The valence-band top is the perfect cell's highest level, moved by r²SCAN's step from its k-point to the true top, and the gap of 1.2 eV is DD-RSH-CAM's by our DFT code. DD-RSH-CAM's share of exact exchange falls from 100% at short range to 11% at long range, which is the inverse of the crystal's electronic permittivity, and is half way between at 0.4 Å.", "Its levels in DD-RSH-CAM aren't settled, since at a charge of +1 and 0 a carrier has a wide orbital, which in so small a cell gains up to 0.2 eV too much by exchange with itself.", "Counting from the valence-band top, the study from r²SCAN's energies, in HSE06's gap of 1.2 eV, has (0/−1) at 0.10 eV. That puts (0/−1) 1.10 eV below HSE06's conduction-band bottom.", "These further numbers aren't settled. By DD-RSH-CAM's own states, at +1, 0 and −1, (+1/0) lies 0.03 eV above the valence-band top, and (0/−1) lies 0.31 eV above the valence-band top. The energy of so spread a hole depends on the cell. At its one k-point, the perfect crystal's highest filled level lies 0.16 eV below the valence-band top, and the hole gains up to 0.21 eV by exchange with itself.", "The remaining notes are on the crystal's structure and ground state.", "At its size, the gap in r²SCAN is typically 20 to 40% too narrow, by our tests, and can be under half the real one."]}, "run_times": {"this_property": ["Our DFT code, r²SCAN DFPT permittivity and Born charges with their ground state (10 atoms, 120 k-points, further k-points of its own for the field's response): 36 s on 16 vCPUs (AMD EPYC).", "Our DFT code, RPA@r²SCAN dielectric matrix at one q-point with its ground state (10 atoms, 4 k-points, 823 empty bands, 150 eV screening cutoff): 18 s on 16 vCPUs (Intel Xeon).", "Our DFT code, DD-RSH-CAM single point (10 atoms, 90 k-points): 93 s on 16 vCPUs (Intel Xeon).", "Our DFT code, DD-RSH-CAM's screened stand-in single point with band energies (10 atoms, 90 k-points, bands at 1 k-point): 1.7 min on 16 vCPUs (Intel Xeon).", "Our DFT code, r²SCAN single point (10 atoms, 48 k-points): 5 s on 4 vCPUs (Intel Xeon 6975P-C).", "Our DFT code, HSE06 single point with band energies (10 atoms, 90 k-points, bands at 1 k-point): 37 s on 16 vCPUs (Intel Xeon).", "Our DFT code, r²SCAN single point with band energies (10 atoms, 96 k-points, bands at 4 k-points): 9 s on 4 vCPUs (Intel Xeon).", "Our DFT code, r²SCAN DFPT Γ-point phonons, permittivity and Born charges with their ground state (10 atoms, 120 k-points, further k-points of its own for the field's response): 48 s on 16 vCPUs (AMD EPYC).", "pydefect, finite-size charge corrections, 13 runs: 2 to 3 s each on 4 vCPUs (AMD EPYC), summing to 32 s.", "Its runs, timed or not, include those on the perfect crystal, and the semilocal search for the defect's structures."]}}